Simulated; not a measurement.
{"formula": "LaPtAlN", "space_group": "P4/nmm", "property": "relaxed structure and formation energy", "method": {"name": "r²SCAN", "program": "dft", "known_error": "On compounds other than oxides and halides in our tests, it missed measured formation enthalpies by 0.06 eV per atom and volumes by 1.6% on average. Its competing phases and elements may have used any of our builds. Put on one zero, their energies agreed within 0.13 meV per atom in nine of ten, but about one magnetic run in fifty ended in another state."}, "notes": ["A learned potential took the relaxation's first steps, and DFT finished it. No distortion of lower symmetry was looked for, except any that an order of spins or orbitals brings, so the crystal may be unstable against one.", "The values with spin–orbit coupling rest on a further run, with no atom moved. All the others leave it out.", "The hull is built from a list of measured and predicted phases of these elements, in the same method. Most of those were relaxed by a learned potential and then loosely by DFT, which in a few left the potential's cell as it was.", "In our tests the cohesive energies of 22 transition metals missed by 0.4 eV per atom on average, and a compound carries its elements' errors in proportion.", "The states at the Fermi level are averaged over about 0.1 eV.", "The formation energy is relative to double hcp La, fcc Pt, fcc Al and N₂ molecules.", "Our list of phases has no other structure of this formula, so none was compared."], "structure": {"origin_choice": 2, "cell": {"a": 3.994, "c": 8.786}, "sites": [["La", "2c", 0.25, 0.25, 0.3543], ["Pt", "2a", 0.75, 0.25, 0], ["Al", "2c", 0.25, 0.25, 0.8357], ["N", "2c", 0.25, 0.25, 0.6242]], "relaxed_in": "r²SCAN", "before_relaxation": {"source": "a calculated one from the Alexandria database", "space_group": "P4/nmm", "origin_choice": 2, "cell": {"a": 4.013, "c": 8.823}, "sites": [["La", "2c", 0.25, 0.25, 0.355], ["Pt", "2a", 0.75, 0.25, 0], ["Al", "2c", 0.25, 0.25, 0.8341], ["N", "2c", 0.25, 0.25, 0.6224]]}}, "values": {"formation_energy_eV_per_atom": -1.353, "energy_above_hull_meV_per_atom": 99, "cohesive_energy_eV_per_atom": 5.85, "band_gap_eV": 0.0, "states_at_fermi_level_per_eV_per_atom": 0.32, "unenhanced_sommerfeld_coefficient_mJ_per_K2_per_mol_of_atoms": 0.76, "density_g_per_cm3": 8.89, "volume_Å3_per_atom": 17.52, "magnetic_order": "none", "formation_energy_with_spin_orbit_eV_per_atom": -1.345, "band_gap_with_spin_orbit_eV": 0.0, "states_at_fermi_level_with_spin_orbit_per_eV_per_atom": 0.32, "dimensions_of_bonding": 3, "is_polar": false, "nearest_neighbours_Å": {"Al–N": 1.86, "La–N": 2.37, "Pt–Al": 2.46}, "neighbours": {"La": "5 N (1 at 2.37 and 4 at 2.83 Å), 4 Al at 3.28 Å, 4 Pt at 3.70 Å and 8 La (4 at 3.81 and 4 at 3.99 Å)", "Pt": "4 Al at 2.46 Å and 4 Pt at 2.82 Å", "Al": "1 N at 1.86 Å, 4 Pt at 2.46 Å and 4 La at 3.28 Å", "N": "1 Al at 1.86 Å and 5 La (1 at 2.37 and 4 at 2.83 Å) [NAlLa₅ octahedron, uneven bonds, angles 86 to 94°]"}, "shortest_distances_of_other_pairs_Å": {"Al–Al": 3.99}, "lowest_mixture_of_other_formulas": [{"formula": "AlN", "space_group": "P6_3mc", "share_of_atoms": 0.5, "formation_energy_eV_per_atom": -1.631, "structure_is_from": "the Materials Project"}, {"formula": "LaPt", "space_group": "Cmcm", "share_of_atoms": 0.5, "formation_energy_eV_per_atom": -1.273, "structure_is_from": "the Materials Project"}], "energy_above_that_mixture_meV_per_atom": 99}, "notes_on_the_results": {"notes": ["Through its 5 N, La shares edges with 8 La, and corners with 4 La (La–N–La 172°). That count leaves out Pt and Al.", "No lower state came from starting with parallel spins."]}, "run_times": {"relaxation_and_ground_state": ["The learned potential PET-MAD, first guess at the structure, which DFT may not use (8 atoms): 13 s on 4 vCPUs (Intel Xeon).", "r²SCAN single point, 5 runs (8 atoms): from 8 s (64 k-points, spin-polarised) to 19 s (648 k-points) on 4 vCPUs, summing to 67 s.", "r²SCAN relaxation (8 atoms, 294 k-points, 6 steps): 21 s on 4 vCPUs (Intel Xeon).", "r²SCAN relaxation (8 atoms, 648 k-points, 4 steps): 7 s on 16 vCPUs (AMD EPYC).", "r²SCAN single point with band energies (8 atoms, 294 k-points, bands at 160 k-points): 11 s on 4 vCPUs (AMD EPYC).", "r²SCAN single point with density of states (8 atoms, 128 k-points, 1,024-point k-mesh for the density of states): 12 s on 4 vCPUs (AMD EPYC).", "r²SCAN+SOC single point with density of states (8 atoms, 128 k-points, 1,024-point k-mesh for the density of states): 9 s on 16 vCPUs (AMD EPYC).", "Together these used 13 vCPU-minutes."]}}